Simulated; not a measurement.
{"fragment": "AlH3(N(CH3)3)", "formula": "AlC3H12N", "covered_by": "Rh*, 16 in the cell, or 15.8 a nm²", "face": "RhAl(110)", "about": "Part of a network of reactions for the thermal atomic layer deposition of RhAl on itself. The slab was cut from the crystal at rev-vdW-DF2's lattice (a = 2.990 Å), and is 6.4 Å thick, with its lowest 50% of atoms held and Al and Rh outermost. In rev-vdW-DF2 it had the lowest surface energy of 8 endings of 5 low-index faces that aren't polar, each in its smallest cell, at chemical potentials midway between those of the film's equilibria with its two neighbouring solids. In rev-vdW-DF2's tests of this slab with Cl, CO and an adatom, a finer k-mesh than the energies' moved an energy of adsorption by up to 0.04 eV (2.3%), a wider cell (where the site was the same) by 0.009 eV (0.5%), and more held layers by 0.06 eV (3.7%), where the percentages are of those energies' mean size.", "method": "Plane-wave PAW DFT in our DFT code. rev-vdW-DF2 made the structures and vibrations, from starts that learned potentials proposed, and r²SCAN+rVV10, optB88-vdW and RPBE are single points on those structures. optB88-vdW is close kin to rev-vdW-DF2, so their agreement shows little. RPBE has no dispersion, so it binds large fragments too weakly, to the slab and to each other. A star marks what is adsorbed. Energies are electronic, with no zero-point energy unless they say so. PET-MAD ran with D3 dispersion. The slab is Al32Rh32, with its lowest 32 atoms held, in a cell of 1.01 nm² by 27.5 Å, with a dipole correction. Its k-mesh is 2×2 shifted for structures and 3×3 for energies, which are extrapolated from a Gaussian smearing of 0.2 eV. Each energy had a search for lower electronic states. rev-vdW-DF2's also tested for a magnet, and the other methods have spin only where it found one. In a bond or a structure the slab's atoms are marked (s) and the layer's (l), and z is from the slab's highest atom under the layer alone. Atoms count as bonded within 1.22 times the sum of their covalent radii plus 0.1 Å, and hollows of different stacking aren't told apart. Wavenumbers are with the slab held still, so by the reduced mass the stretch of a bond to one of its atoms is too low, by up to about half where that atom is much the lighter. The layer is held still too, so the stretch of a heavy atom's bond to one of its light atoms can be several times too low. The layer serves as the surface. Its atoms stay near their places in the lowest arrangement found in which all touch the slab, and none of the slab's moves by over about 1.8 Å. Each energy is taken against that layer alone. Whatever the equation names is added to the whole layer. Whether such a layer would form, or last at a process's temperature, isn't tested here.", "the_layer_alone_in_rev-vdW-DF2": {"copies_by_their_bonds": {"Rh to 1 Al and 2 Rh": 6, "Rh to 2 Al and 1 Rh": 6, "Rh to 2 Al and 2 Rh": 4}, "contacts_of_bonding_length_between_copies": {"Rh–Rh": 44}}, "known_errors": ["Against 9 binding energies of H, O and small molecules on Ru, Rh and Ir, derived from measurements, the mean absolute error was 0.33 eV (29% of the mean size) in rev-vdW-DF2, 0.49 (43%) in r²SCAN+rVV10, 0.33 (29%) in optB88-vdW and 0.29 (25%) in RPBE. In rev-vdW-DF2, all of them were too strong. RPBE's error is mostly that of NH₃ and two alkanes, which it binds too weakly or not at all. In rev-vdW-DF2, 7 differences between them of over 0.2 eV (0.61 on average) were 25% off, and 100% had the right sign. So rev-vdW-DF2 missed our pass mark (0.2 eV and 25%, with differences under 50% off and 85% right in sign). Trends between faces are barely tested. No measured case had a halogen, a precursor or a large ligand, or was on Mo or a compound.", "In all 26 whole reactions that were checked against tabulated enthalpies (of metal halides, carbonyls and RuO₄), all four methods put the way from the gaseous precursor to the film too far uphill, by a mean 1.6 to 1.9 eV a molecule (47% to 57% of the mean size). Their spread doesn't show this error, and how it's shared among the steps is unknown.", "That check is of clean faces. Among spectators only two values were checked, water's binding among O on Ru and CO's barrier to burning among O on Rh (with 0.44 of a layer, against the measured 0.5), and the mean absolute error was 0.18 eV (20% of the mean size) in rev-vdW-DF2, 0.33 (37%) in r²SCAN+rVV10, 0.18 (21%) in optB88-vdW and 0.27 (30%) in RPBE. These are too few for a pass.", "A lower arrangement may exist. A fragment that is no step's reactant has seldom had such a start.", "Of 161 random states and tops on covered faces, a search twice as long from another seed found one lower by over 0.1 eV for 29 (18%), by 1.12 eV at most, and only a higher one for 25. It found one for 1 of the 2 that had none.", "In 14 random cases with no spin in the narrower cells, VASP's r²SCAN+rVV10 gave the saddles' heights over their two ends within 0.008 eV of this program's on average (1.0% of their mean size), and 0.04 eV at worst."], "search": "The learned potential PET-MAD relaxed 112 starts, and then 96 changes to the lowest. The starts brought the free molecule down onto the layer, so a lower form may lie behind a barrier. Another learned potential relaxed the lowest again, with more starts. DFT relaxed 5 of the proposed structures.", "reaction": "AlH3(N(CH3)3)(g) → AlH3(N(CH3)3)*", "its_energy_eV": {"covered": {"rev-vdW-DF2": -3.72, "r²SCAN+rVV10": -4.27, "optB88-vdW": -3.56, "RPBE": -2.58, "range": "1.69 eV, 48% of their mean size (0.71 eV without RPBE)", "signs": "agree"}}, "in_rev-vdW-DF2": {"bonded": "Al to 3 Rh; H to 1 Rh (×3)", "bonds_to_the_slab_Å": {"Al1–Rh(l)": [2.38, 2.39, 2.4], "H15–Rh(l)": [1.66], "H16–Rh(l)": [1.67], "H17–Rh(l)": [1.65]}, "own_bonds_Å": {"Al1–N6": 2.01, "C2–N6": 1.49, "N6–C7": 1.49, "N6–C11": 1.49, "Al1–H15": 1.86, "Al1–H16": 1.85, "Al1–H17": 1.9}, "bader_charge_e": 1.03, "bader_charges_e": {"Al1": 2.2, "C2": 0.28, "N6": -1.15, "C7": 0.27, "C11": 0.28}, "work_function_eV": {"the_layer_alone": 5.35, "with_it": 2.95}, "wavenumbers_cm-1": "43 55 65 150 162 176 230 270 278 285 288 314 335 368 407 411 415 546 794 808 895 903 975 979 1037 1085 1086 1225 1226 1226 1393 1395 1425 1434 1435 1437 1453 1454 1466 1613 1669 1709 2932 2933 2937 3016 3016 3018 3041 3044 3045", "structure_Å": "Al1 0.00 0.00 3.87; C2 0.05 1.70 6.19; H3 -0.88 2.13 5.80; H4 0.11 1.83 7.28; H5 0.90 2.20 5.70; N6 0.09 0.24 5.86; C7 1.38 -0.35 6.33; H8 2.21 0.16 5.83; H9 1.40 -1.42 6.06; H10 1.47 -0.23 7.42; C11 -1.06 -0.45 6.50; H12 -1.99 -0.01 6.13; H13 -1.00 -0.33 7.60; H14 -1.03 -1.51 6.24; H15 -1.65 0.87 3.76; H16 -0.21 -1.84 4.00; H17 1.41 1.26 3.68; Rh(l) 0.00 -1.85 2.34; Rh(l) 1.41 0.76 2.10; Rh(l) -1.38 0.84 2.13"}, "notes": ["So that value says nothing of the layer's effect, and isn't given."], "doubts": ["Some of these results are doubtful; see the notes after them."], "notes_on_the_results": {"doubts": ["In rev-vdW-DF2 1 of 5 starts of AlH3(N(CH3)3)* didn't stay as they were. The lowest of those became AlH(N(CH3)3)* + 2 H*, 0.79 eV below the given state, which may be short-lived.", "On PET-MAD 77 of 112 starts of AlH3(N(CH3)3)* broke up, so it may split as it lands. Its state is only the lowest that stayed whole."]}, "run_times": ["a search for a fragment's layers with the learned potential PET-MAD (88 atoms): 1,387 s on 16 vCPUs (AMD EPYC).", "anneals by molecular dynamics, and relaxations with a learned potential, and not DFT (80 atoms): 131 s on one shared H100.", "relaxations with a learned potential, and not DFT, 2 runs (80 to 97 atoms): 2 to 13 s each on one shared H100.", "rev-vdW-DF2 relaxation of a slab in our DFT code, 10 runs (80 to 97 atoms): 54 to 697 s each on 16 vCPUs (AMD EPYC, Intel Xeon).", "rev-vdW-DF2 single point on a slab in our DFT code, with a search for lower electronic states, 4 runs (80 to 97 atoms): 17 to 369 s each on 16 vCPUs (AMD EPYC).", "a search for a fragment's poses with the learned potential PET-MAD (97 atoms): 935 s on 16 vCPUs (AMD EPYC).", "r²SCAN+rVV10 single point on a slab in our DFT code, with a search for lower electronic states, 2 runs (80 to 97 atoms): 242 to 245 s each on 16 vCPUs (Intel Xeon).", "optB88-vdW single point on a slab in our DFT code, with a search for lower electronic states, 2 runs (80 to 97 atoms): 35 to 293 s each on 16 vCPUs (AMD EPYC, Intel Xeon).", "RPBE single point on a slab in our DFT code, with a search for lower electronic states, 2 runs (80 to 97 atoms): 33 to 38 s each on 16 vCPUs (AMD EPYC).", "rev-vdW-DF2 force constants of an adsorbate by finite differences in our DFT code, 3 runs (97 atoms): 613 to 828 s each on 16 vCPUs (AMD EPYC, Intel Xeon)."]}